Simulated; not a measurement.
{"material": "P4/nmm ZrSiSe(001) on P6₃/mmc Ti₃AlC₂(0001)", "family": "joints between two conductors", "design": {"substrate": "Ti3AlC2", "film": "ZrSiSe", "fit": 1}, "method": "One abrupt interface between two stoichiometric slabs in vacuum, at 0 K, with the film strained to the substrate. Indices are on the axes of each space group's standard setting. Each crystal was relaxed beforehand in r²SCAN+rVV10 in VASP. The learned potential PET-MAD ranked its faces and endings, and with D3 chose the arrangement, and but for magnetic metals and some other magnets set the film's thinning and inner displacements and each slab's far face, which DFT holds as they are. r²SCAN+rVV10 in our DFT code (PAW, 480 eV, dipole correction) relaxed up to 6 Å on each side of the interface, and the same atoms of each slab alone, for up to three pairs of endings. The values are those of the pair with the highest work of separation less the cost of its two cuts, which is the potential's less what the bare slabs gain in DFT.", "check_against_measurements": {"summary": "The works were compared with published values for 30 pairs. The 6 pairs of solid elements, whose values rest on estimated surface energies, were 0.27 J/m² off (root mean square), but the 24 of a metal on a carbide, nitride or boride, mostly measured as liquid drops and then raised by 28% (the median by which the solid metals' calculated surface energies exceed their liquids' measured surface tensions), were 1.3 J/m² too high on average, and their differences hardly beat predicting none (1.15 against 1.26 J/m²). The work functions of 41 faces, nearly all of elements, were 0.31 eV off, and 0.11 eV too low on average. Works between other compounds, and the distance, are unchecked. About a fifth of the library was added after this comparison: most of its magnets, ordered alloys and semimetals, every crystal of over 24 atoms, and those with Pr, Nd or a noble gas.", "properties": {"work of separation": {"bar": "missed, with an error in a change of 1.18 J/m², against a bar of 0.45 and 1.44 for predicting no change", "least_change_taken_as_resolved": "1.45 J/m²"}, "contact potential": {"bar": "missed, with an error in a change of 0.41 eV, against a bar of 0.30 and 0.82 for predicting no change", "least_change_taken_as_resolved": "0.45 eV"}}}, "warnings": ["Nothing tests how far the two crystals would react in time, or whether this interface could be grown. Other faces, endings or oxygen contents can give very different values."], "caution": "Some of these results are doubtful; see the notes after them.", "substrate": {"formula": "Ti3AlC2", "space_group": "P6_3/mmc", "lattice_lengths_A": [3.067, 3.067, 18.604], "face": "(0001)", "cells_in_the_ending": 1, "outer_planes_before_relaxing": "Ti, C at 1.1 Å, Ti at 2.4 Å", "on_the_relaxed_bare_face": "each element's outermost atom lies at a depth of 0.0 Å for Ti, 1.0 Å for C and 7.0 Å for Al", "bare_work_function_eV": 4.81}, "film": {"formula": "ZrSiSe", "space_group": "P4/nmm", "lattice_lengths_A": [3.61, 3.61, 8.538], "face": "(001)", "cells_in_the_ending": 1, "outer_planes_before_relaxing": "Se, Zr at 1.0 Å", "on_the_relaxed_bare_face": "each element's outermost atom lies at a depth of 0.0 Å for Se, 1.1 Å for Zr and 3.2 Å for Si", "note": "The lattice lengths are the unstrained crystal's, and the bare levels the strained film's.", "bare_work_function_eV": 4.98}, "fit": "3 cells of ZrSiSe(001) on 5 of Ti₃AlC₂(0001), with [110] along [1-100], in 40.7 Å² and 96 atoms; the film is strained by +4.1% and +0.1% in the plane and −2.3% along its normal", "values": {"work_of_separation_J_per_m2": 2.99, "shortest_distance_across_A": 2.55, "contact_potential_eV": 0.17}, "standard_errors": {}, "definitions": {"work_of_separation_J_per_m2": "The energy to part the interface into two relaxed slabs, with the film still strained.", "shortest_distance_across_A": "The shortest distance between an atom of the substrate and one of the film.", "contact_potential_eV": "The film's work function less the substrate's, on the bare faces that join."}, "search": ["the learned potential PET-MAD, with D3's dispersion, relaxed 32 placings of 2 pairs of endings, and has a work of separation of 3.33 J/m² for this one", "Ti₃AlC₂ ends, before relaxing and in one cell of its face, in Ti, C at 1.1 Å, Ti at 2.4 Å", "ZrSiSe ends, before relaxing and in one cell of its face, in Se, Zr at 1.0 Å"], "other_endings": [], "bonding": "shortest distance across 2.55 Å (Se–Ti, the film's atom first); contacts within 1.17 times their covalent radii and 0.7 Å of both atoms' shortest: Se–Ti 17.2 per nm² at 2.55–2.80 Å", "structure": {"cell_A": [[0.0, 5.312, 0.0], [-7.667, -2.656, 0.0], [0.0, 0.0, 46.08]], "symbols": "Al Ti C Ti C Ti Al Ti C Ti C Ti Al Ti C Ti C Ti Al Ti C Ti C Ti Al Ti C Ti C Ti Al Ti C Ti C Ti Al Ti C Ti C Ti Al Ti C Ti C Ti Al Ti C Ti C Ti Al Ti C Ti C Ti Se Zr Si Si Zr Se Se Zr Si Si Zr Se Se Zr Si Si Zr Se Se Zr Si Si Zr Se Se Zr Si Si Zr Se Se Zr Si Si Zr Se", "substrate_atoms": 60, "positions_from_the_learned_potential_A": [[-6.13, -0.0, 6.53], [-6.14, 1.77, 8.77], [-4.6, 0.88, 9.85], [-6.14, -0.0, 11.14], [-6.13, 1.77, 12.42], [-4.6, 0.89, 13.5], [-6.13, 0.0, 15.78], [-4.6, 0.89, 18.06], [-6.14, 1.77, 19.13], [-6.14, 0.01, 20.42], [-4.62, 0.87, 21.69], [-6.15, 1.77, 22.83], [-3.06, -0.0, 6.53], [-3.07, 1.77, 8.77], [-1.53, 0.88, 9.85], [-3.07, -0.0, 11.14], [-3.07, 1.77, 12.42], [-1.53, 0.89, 13.5], [-3.07, 0.0, 15.78], [-1.53, 0.89, 18.06], [-3.07, 1.77, 19.13], [-3.06, -0.0, 20.42], [-1.54, 0.89, 21.74], [-3.11, 1.76, 22.75], [-4.6, 2.65, 6.53], [-4.6, -0.89, 8.77], [-3.07, 3.54, 9.85], [-4.6, 2.66, 11.14], [-4.6, -0.89, 12.42], [-3.07, 3.54, 13.5], [-4.6, 2.66, 15.78], [-3.07, 3.54, 18.06], [-4.6, -0.89, 19.13], [-4.61, 2.65, 20.42], [-3.05, 3.53, 21.7], [-4.56, -0.9, 22.75], [-7.66, 2.65, 6.53], [-0.0, 1.77, 8.77], [-6.13, -1.77, 9.85], [-0.0, -0.0, 11.14], [0.0, 1.77, 12.42], [-6.13, -1.77, 13.5], [0.0, 0.0, 15.78], [-6.13, -1.77, 18.06], [-0.0, 1.77, 19.13], [-0.0, -0.0, 20.42], [-6.13, -1.77, 21.74], [-0.0, 1.77, 22.73], [-1.53, 2.65, 6.53], [-1.53, 4.43, 8.77], [-0.0, 3.54, 9.85], [-1.54, 2.66, 11.14], [-1.53, 4.43, 12.42], [0.0, 3.54, 13.5], [-1.53, 2.66, 15.78], [0.0, 3.54, 18.06], [-1.53, 4.43, 19.13], [-1.53, 2.66, 20.42], [-7.67, 0.91, 21.73], [-1.52, 4.42, 22.83], [-2.55, 0.35, 39.55], [-7.66, -2.31, 38.46], [-1.27, 4.33, 36.33], [-1.27, 1.68, 36.33], [-2.55, 0.35, 34.19], [-7.66, -2.31, 33.2], [-2.55, 0.35, 31.13], [-7.66, -2.31, 30.14], [-1.27, 4.34, 28.01], [-1.27, 1.67, 28.01], [-2.56, 0.35, 25.91], [-7.66, -2.35, 24.83], [-7.66, 0.35, 39.55], [-5.11, 0.35, 38.46], [-6.38, -0.98, 36.33], [-6.38, 1.68, 36.33], [-7.66, 0.35, 34.19], [-5.11, 0.35, 33.2], [-7.66, 0.35, 31.13], [-5.1, 0.35, 30.14], [-6.38, -0.99, 28.01], [-6.38, 1.68, 28.01], [-7.66, 0.35, 25.93], [-5.12, 0.37, 24.89], [-5.11, 3.01, 39.55], [-2.55, 3.0, 38.46], [-3.83, 1.67, 36.33], [-3.83, -0.98, 36.33], [-5.11, 3.0, 34.19], [-2.55, 3.0, 33.2], [-5.1, 3.0, 31.13], [-2.55, 3.0, 30.14], [-3.82, 1.68, 28.01], [-3.83, -0.98, 28.01], [-5.1, 3.0, 25.91], [-2.53, 3.03, 24.9]], "relaxed_positions_A": [[-6.13, -0.0, 6.53], [-6.14, 1.77, 8.77], [-4.6, 0.88, 9.85], [-6.14, -0.0, 11.14], [-6.13, 1.77, 12.42], [-4.6, 0.89, 13.5], [-6.13, 0.0, 15.78], [-4.6, 0.89, 18.06], [-6.13, 1.77, 19.14], [-6.13, 0.01, 20.42], [-4.61, 0.87, 21.7], [-6.14, 1.77, 22.82], [-3.06, -0.0, 6.53], [-3.07, 1.77, 8.77], [-1.53, 0.88, 9.85], [-3.07, -0.0, 11.14], [-3.07, 1.77, 12.42], [-1.53, 0.89, 13.5], [-3.07, 0.0, 15.78], [-1.53, 0.89, 18.06], [-3.06, 1.77, 19.13], [-3.06, -0.0, 20.42], [-1.54, 0.89, 21.74], [-3.11, 1.76, 22.75], [-4.6, 2.65, 6.53], [-4.6, -0.89, 8.77], [-3.07, 3.54, 9.85], [-4.6, 2.66, 11.14], [-4.6, -0.89, 12.42], [-3.07, 3.54, 13.5], [-4.6, 2.66, 15.78], [-3.07, 3.54, 18.06], [-4.6, -0.88, 19.14], [-4.61, 2.65, 20.42], [-3.05, 3.53, 21.7], [-4.55, -0.89, 22.75], [-7.66, 2.65, 6.53], [-0.0, 1.77, 8.77], [-6.13, -1.77, 9.85], [-0.0, -0.0, 11.14], [0.0, 1.77, 12.42], [-6.13, -1.77, 13.5], [0.0, 0.0, 15.78], [-6.13, -1.77, 18.06], [0.0, 1.77, 19.14], [0.0, 0.0, 20.43], [-6.13, -1.77, 21.74], [0.0, 1.79, 22.74], [-1.53, 2.65, 6.53], [-1.53, 4.43, 8.77], [-0.0, 3.54, 9.85], [-1.54, 2.66, 11.14], [-1.53, 4.43, 12.42], [0.0, 3.54, 13.5], [-1.53, 2.66, 15.78], [0.0, 3.54, 18.06], [-1.53, 4.43, 19.14], [-1.53, 2.66, 20.42], [-7.67, 0.9, 21.73], [-1.52, 4.42, 22.82], [-2.56, 0.34, 39.63], [-7.67, -2.32, 38.54], [-1.28, 4.32, 36.41], [-1.28, 1.67, 36.41], [-2.55, 0.34, 34.27], [-7.66, -2.32, 33.28], [-2.55, 0.34, 31.2], [-7.66, -2.32, 30.21], [-1.27, 4.33, 28.07], [-1.27, 1.66, 28.07], [-2.56, 0.33, 25.96], [-7.67, -2.34, 24.83], [-7.67, 0.34, 39.63], [-5.11, 0.34, 38.54], [-6.39, -0.99, 36.41], [-6.39, 1.67, 36.41], [-7.66, 0.34, 34.27], [-5.11, 0.34, 33.28], [-7.66, 0.34, 31.2], [-5.11, 0.34, 30.21], [-6.39, -1.0, 28.07], [-6.38, 1.67, 28.06], [-7.67, 0.34, 25.98], [-5.14, 0.35, 24.9], [-5.11, 3.0, 39.63], [-2.56, 2.99, 38.54], [-3.83, 1.67, 36.41], [-3.83, -0.99, 36.41], [-5.11, 2.99, 34.27], [-2.55, 2.99, 33.28], [-5.11, 2.99, 31.2], [-2.55, 2.99, 30.21], [-3.83, 1.67, 28.07], [-3.83, -0.99, 28.06], [-5.09, 2.99, 25.96], [-2.51, 3.0, 24.9]], "largest_force_eV_per_A": 0.023}, "notes_on_the_results": {"warnings": ["ZrSiSe has few states at its Fermi level, which its faces, strain or doping can therefore move, and it's calculated without spin–orbit coupling."]}, "run_times": ["structure search with the learned potential PET-MAD and D3 (96 atoms): 133 s on 16 vCPUs (AMD EPYC).", "r²SCAN+rVV10 relaxation of a slab in our DFT code, 3 runs (36 to 96 atoms): 27 to 122 s each on 16 vCPUs (AMD EPYC).", "r²SCAN+rVV10 single point of a slab in our DFT code (96 atoms): 260 s on 60 vCPUs (Intel Xeon).", "r²SCAN+rVV10 single point of a slab in our DFT code, 2 runs (36 to 60 atoms): 96 to 187 s each on 16 vCPUs (AMD EPYC)."]}